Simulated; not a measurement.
{"formula": "Y8AsP3Se4", "space_group": "R-3m", "property": "orbital make-up of the electronic states", "method": {"name": "r²SCAN, with Löwdin's projections of the states", "program": "our DFT code", "known_error": "In our tests on 61 crystals, our DFT code and VASP agreed within 0.05 eV on a centre and 1 point on a share nine times in ten, but another choice of orbitals often changes a share by 10 to 60% of itself, and typically moves a centre by 0.1 eV, or by 0.3 for an early metal's d and 0.7 for a metal's p."}, "notes": ["Our DFT code projects the states on free atoms' orbitals, made orthogonal by Löwdin's method, and our own script averages over energy, so counts and shares are approximate.", "A shell's centre is the mean energy of the middle 80% of its filled states, over all its element's atoms, and its marks are the means around their 10% and 90% points. Its count includes its share of the bonds, so a formally empty shell has one too.", "Energies are from the Fermi level, and states are counted down to −17 eV. A shell may have gaps between its marks, so its centre is a mean and needn't be a level. Weight in a distant band can pull a mark far out, and the centre too.", "Densities of states are of both spins, and are converged to about 5%, except beside narrow peaks and in dips. Those at the Fermi level are averaged over about 0.1 eV, so beside a steep edge they take in its tail.", "The rest of the states lies in shells that aren't named, such as most elements' outer s, or in no orbital, as between the atoms. Most metals' empty p shells aren't projected on, so their neighbours' counts and shares take in part of that weight.", "The d shell of Y is wide enough to take in part of the neighbours' states, so its weight in the filled states and at the Fermi level can be too high.", "These states are calculated without spin–orbit coupling, which would split Se 4p."], "values": {"filled_shells": {"Y 4d": {"electrons_per_atom": 2.0, "centre_eV": null, "lower_mark_eV": null, "upper_mark_eV": -0.4}, "As 4s": {"electrons_per_atom": 1.5, "centre_eV": -11.51, "lower_mark_eV": -11.6, "upper_mark_eV": -10.9}, "As 4p": {"electrons_per_atom": 3.9, "centre_eV": -3.29, "lower_mark_eV": -4.7, "upper_mark_eV": -2.6}, "P 3p": {"electrons_per_atom": 4.0, "centre_eV": -3.43, "lower_mark_eV": -4.7, "upper_mark_eV": -2.7}, "Se 4p": {"electrons_per_atom": 4.7, "centre_eV": -4.72, "lower_mark_eV": -5.7, "upper_mark_eV": -3.4}}, "states_at_the_fermi_level_per_eV_per_atom": 0.36, "mean_states_per_eV_per_atom_in_ranges_from_the_fermi_level": {"−1.5 to 0 eV": 0.17, "−0.3 to 0 eV": 0.33, "0 to 0.3 eV": 0.31, "0 to 1.5 eV": 0.46}, "shares_at_the_fermi_level_percent": {"Y 4d": 84, "Se 4p": 6, "P 3p": 4, "As 4p": 1, "the rest": 6}, "states_at_the_fermi_level_per_eV_per_atom_of_its_element": {"Y 4d": 0.6, "As 4s": 0.003, "As 4p": 0.082, "P 3p": 0.067, "Se 4p": 0.082}}, "structure": {"cell": {"a": 8.084, "c": 20.109}, "sites": [["Y", "6c", 0, 0, 0.2575], ["Y", "18h", 0.164, 0.836, 0.5898], ["As", "3a", 0, 0, 0], ["P", "9e", 0.5, 0, 0], ["Se", "3b", 0, 0, 0.5], ["Se", "9d", 0.5, 0, 0.5]], "relaxed_in": "r²SCAN", "starting_structure": "a calculated one from the Alexandria database"}, "ground_state": {"method": "r²SCAN", "program": "our DFT code", "energy_above_hull_meV_per_atom": 1, "magnetic_order": "none"}, "notes_on_the_results": {"notes": ["Part of Y 4d lies far down, among the s bands, which pull its lower mark down to −9.9 eV, and can pull its centre too, which comes out at −3.77 eV, so neither is given as a value.", "Within 1.5 eV of the Fermi level the density of states, per eV and atom and averaged over about 0.1 eV, is highest (0.73) at the upper end of that range. Within 1.5 eV of the Fermi level it is lowest (0.009) at the lower end of that range."]}, "run_times": {"this_property": ["Our DFT code, r²SCAN single point with density of states (16 atoms, 6×6×6 k-mesh, 10×10×10 k-mesh for the density of states): 50 s on 16 vCPUs (AMD EPYC)."]}}